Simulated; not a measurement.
{"formula": "SrIrO4", "space_group": "Pbcm", "property": "electric field gradients and quadrupole couplings", "method": {"name": "r²SCAN", "program": "dft", "known_error": "These runs use the DFT code's usual PAW data, as the ground state did."}, "notes": ["The gradients are for atoms at rest. Vzz is the tensor's principal value of largest size. A coupling is the size of eQVzz/h, for the isotope's tabulated quadrupole moment Q (Stone, IAEA, INDC(NDS)-0833, 2021). A site's number counts its element's sites in the structure's order.", "Spin–orbit coupling is left out, which can move the gradients at and beside Ir. In our tests it moved some heavy elements' by next to nothing, and Bi's in Bi₂Se₃ by over half.", "The gradients are those of the magnetic state, whose order, uneven filling of the orbitals or slight distortion can give a site a gradient or an asymmetry that the structure's symmetry forbids. Where it makes a site's atoms differ, the largest is given. An NQR line leaves out the hyperfine field of that order, which would split it.", "The gradient at Ir depends on how its open d shell is filled, which spin–orbit coupling, left out here, can change. In our tests on four salts of Fe with nearly degenerate d orbitals, the splittings were mostly 1.6 to 3 times too large.", "The remaining notes are on the crystal's structure and ground state.", "A non-collinear magnetic order, of which none was calculated, may be lower.", "The ground state's band edges weren't searched for again with spin–orbit coupling, so its gap with that may be too wide. The ground state's two gaps alone don't show whether spin–orbit coupling has inverted the bands.", "Without a U, r²SCAN can turn an insulating oxide or halide with moments into a metal.", "The magnetic orders were compared without spin–orbit coupling, which is strong on Ir, and can change which is lowest.", "r²SCAN can give a metal moments that are too large, or that the real one lacks, and can choose the wrong order."], "caution": "Some of these results are doubtful; see the notes after them.", "values": {"sites": {"Sr": {"Vzz_1e21_V_per_m2": 6.02, "asymmetry": 0.74, "isotope": "87Sr", "quadrupole_coupling_size_MHz": 44.4, "highest_NQR_line_MHz": 7.06}, "Ir": {"Vzz_1e21_V_per_m2": -52.2, "asymmetry": 0.19, "Vzz_axis": "towards a neighbouring O", "isotope": "191Ir", "quadrupole_coupling_size_MHz": 1029, "highest_NQR_line_MHz": 518}, "O1": {"Vzz_1e21_V_per_m2": 11.3, "asymmetry": 0.21, "isotope": "17O", "quadrupole_coupling_size_MHz": 7.0, "highest_NQR_line_MHz": 2.08}, "O2": {"Vzz_1e21_V_per_m2": 10.4, "asymmetry": 0.3, "isotope": "17O", "quadrupole_coupling_size_MHz": 6.42, "highest_NQR_line_MHz": 1.89}, "O3": {"Vzz_1e21_V_per_m2": 3.02, "asymmetry": 0.15, "isotope": "17O", "quadrupole_coupling_size_MHz": 1.87, "highest_NQR_line_MHz": 0.558}}}, "structure": {"cell": {"a": 5.573, "b": 7.346, "c": 7.357}, "sites": [["Sr", "4d", 0.4783, 0.1868, 0.25], ["Ir", "4a", 0, 0, 0], ["O", "4c", 0.1391, 0.25, 0], ["O", "4d", 0.1157, 0.5266, 0.25], ["O", "8e", 0.3032, 0.5806, 0.5684]], "relaxed_in": "r²SCAN", "starting_structure": "a guess, made by putting other elements into another crystal's structure, and relaxing or resizing it with learned potentials"}, "ground_state": {"method": "r²SCAN", "program": "dft", "energy_above_hull_meV_per_atom": 13, "magnetic_order": "antiferromagnetic"}, "notes_on_the_results": {"notes": ["By Löwdin's projections in the DFT code, Ir's d orbitals hold 6.61 electrons, and dxy + dx²−y² − (dxz + dyz)/2 − dz² is −0.08, with z along the axis of Vzz. These counts move charge from anions to cations, so they compare only between sites with like neighbours, and to about 0.03 electron. A positive imbalance makes Vzz more positive, but uneven p orbitals, which aren't counted, often outweigh it.", "The gradient at Ir is less sure than the known error says.", "At Sr, O1, O2 and O3, a coarser mesh of k-points may change the gradient by up to a quarter, or by 0.04 × 10²¹ V/m² where it is small.", "The remaining notes are on the crystal's structure and ground state.", "Against the structure on which the magnetic orders were first compared, the lowest one's relaxation strains the crystal by up to 1.5%."]}, "run_times": {"this_property": ["r²SCAN single point with electric field gradients (48 atoms, 200 k-points, spin-polarised): 61 s on 16 vCPUs (Intel Xeon).", "r²SCAN single point with electric field gradients on a coarser k-mesh as a check (48 atoms, 90 k-points, spin-polarised): 1.7 min on 16 vCPUs (Intel Xeon).", "r²SCAN single point (48 atoms, 72 k-points, spin-polarised): 53 s on 16 vCPUs (AMD EPYC).", "Together these used 58 vCPU-minutes."]}}